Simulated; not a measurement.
{"formula": "Zr20Ge13", "space_group": "P2/m", "property": "relaxed structure and formation energy", "method": {"name": "r²SCAN", "program": "dft", "known_error": "On alloys and other crystals with few anions or none in our tests, it missed measured formation enthalpies by 0.05 eV per atom and volumes by 1.5% on average. Its competing phases and elements may have used any of our builds. Put on one zero, their energies agreed within 0.13 meV per atom in nine of ten, but about one magnetic run in fifty ended in another state."}, "notes": ["A learned potential took the relaxation's first steps, and DFT finished it. No distortion of lower symmetry was looked for, except any that an order of spins or orbitals brings, so the crystal may be unstable against one.", "The hull is built from a list of measured and predicted phases of these elements, in the same method. Most of those were relaxed by a learned potential and then loosely by DFT, which in a few left the potential's cell as it was.", "In our tests the cohesive energies of 22 transition metals missed by 0.4 eV per atom on average, and a compound carries its elements' errors in proportion.", "The states at the Fermi level are averaged over about 0.1 eV.", "A label such as Zr1 counts that element's sites, in the structure's order.", "The formation energy is relative to ω-Zr (lower in r²SCAN than its usual form) and diamond Ge.", "Our list of phases has no other structure of this formula, so none was compared."], "structure": {"cell": {"a": 5.674, "b": 14.08, "c": 8.142, "beta": 90.02}, "sites": [["Zr", "2i", 0, 0.3339, 0], ["Zr", "2j", 0.5, 0.3355, 0], ["Zr", "2k", 0, 0.1672, 0.5], ["Zr", "2l", 0.5, 0.1686, 0.5], ["Zr", "2m", 0.2628, 0, 0.7365], ["Zr", "2n", 0.2501, 0.5, 0.2441], ["Zr", "4o", 0.2504, 0.375, 0.6256], ["Zr", "4o", 0.2602, 0.1335, 0.1325], ["Ge", "1a", 0, 0, 0], ["Ge", "2m", 0.2482, 0, 0.3887], ["Ge", "2n", 0.2484, 0.5, 0.8864], ["Ge", "4o", 0.248, 0.197, 0.8043], ["Ge", "4o", 0.2498, 0.3087, 0.3076]], "relaxed_in": "r²SCAN", "before_relaxation": {"source": "a guess, made by putting other elements into another crystal's structure, and relaxing or resizing it with learned potentials", "space_group": "P2/m", "cell": {"a": 5.654, "b": 14.152, "c": 8.173, "beta": 90.04}, "sites": [["Zr", "2i", 0, 0.334, 0], ["Zr", "2j", 0.5, 0.3353, 0], ["Zr", "2k", 0, 0.1671, 0.5], ["Zr", "2l", 0.5, 0.1687, 0.5], ["Zr", "2m", 0.2638, 0, 0.7391], ["Zr", "2n", 0.2507, 0.5, 0.244], ["Zr", "4o", 0.2508, 0.3754, 0.6263], ["Zr", "4o", 0.259, 0.1339, 0.1325], ["Ge", "1a", 0, 0, 0], ["Ge", "2m", 0.2505, 0, 0.3891], ["Ge", "2n", 0.2491, 0.5, 0.8875], ["Ge", "4o", 0.25, 0.1973, 0.8034], ["Ge", "4o", 0.2502, 0.3089, 0.3082]]}}, "values": {"formation_energy_eV_per_atom": -0.878, "energy_above_hull_meV_per_atom": 12, "cohesive_energy_eV_per_atom": 5.85, "band_gap_eV": 0.0, "states_at_fermi_level_per_eV_per_atom": 0.46, "unenhanced_sommerfeld_coefficient_mJ_per_K2_per_mol_of_atoms": 1.08, "density_g_per_cm3": 7.07, "volume_Å3_per_atom": 19.71, "magnetic_order": "none", "dimensions_of_bonding": 3, "is_polar": false, "nearest_neighbours_Å": {"Zr–Ge": 2.61, "Zr–Zr": 2.84}, "neighbours": {"Zr1, Zr2 and Zr3": "8 Zr (2 at 2.84 and 6 at 3.33 to 3.41 Å) and 6 Ge at 2.87 to 2.90 Å", "Zr4": "8 Zr (2 at 2.84 and 6 at 3.32 to 3.39 Å) and 6 Ge (4 at 2.89 and 2 at 2.91 Å)", "Zr5 and Zr8": "6 Ge at 2.61 to 3.07 Å and 10 Zr at 3.32 to 3.76 Å", "Zr6 and Zr7": "5 Ge at 2.74 to 3.04 Å and 10 Zr at 3.37 to 3.57 Å", "Ge1": "6 Zr (2 at 2.61 and 4 at 2.62 Å) [octahedron]", "Ge2, Ge3, Ge4 and Ge5": "9 Zr at 2.74 to 3.07 Å"}, "shortest_distances_of_other_pairs_Å": {"Ge–Ge": 3.35}, "lowest_mixture_of_other_formulas": [{"formula": "Zr3Ge2", "space_group": "P4/mbm", "share_of_atoms": 0.758, "formation_energy_eV_per_atom": -0.894, "structure_is_by_analogy": true}, {"formula": "Zr5Ge3", "space_group": "P6_3/mcm", "share_of_atoms": 0.242, "formation_energy_eV_per_atom": -0.874, "structure_is_from": "the Materials Project"}], "energy_above_that_mixture_meV_per_atom": 12}, "notes_on_the_results": {"notes": ["The relaxed crystal is itself among the listed phases, one built by analogy with a form of Zr₂₀Sn₁₃.", "No lower state came from starting with parallel or opposed spins."]}, "run_times": {"relaxation_and_ground_state": ["The learned potential PET-MAD, first guess at the structure, which DFT may not use (33 atoms): 12 s on 4 vCPUs (AMD EPYC).", "r²SCAN single point, 14 runs: from 15 s (33 atoms, 48 k-points, light settings) to 72 s (66 atoms, 24 k-points, spin-polarised, light settings) on 16 vCPUs (AMD EPYC), summing to 7.3 min.", "r²SCAN relaxation (33 atoms, 60 k-points, 4 steps): 37 s on 16 vCPUs (AMD EPYC).", "r²SCAN single point with band energies (33 atoms, 80 k-points, bands at 106 k-points): 64 s on 16 vCPUs (AMD EPYC).", "Together these used 2.4 vCPU-hours."]}}